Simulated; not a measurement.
{"formula": "Al2SiS", "space_group": "I-42d", "property": "electronic permittivity and Born charges", "method": {"name": "HSE06 perturbation theory, with the ions held, on the structure from r²SCAN", "program": "dft", "known_error": "In our tests of HSE06 on 19 crystals without moments, the electronic permittivity was typically 2% from the measured one, and at worst 35% too low."}, "notes": ["Those differ slightly, which adds to the error of any difference between the runs, and can by itself fail a check.", "The indices and the reflectance, at normal incidence, hold well below the gap and above the vibrations, and the polarisability is by Clausius and Mossotti's relation. A single permittivity is a mean over directions, and the single index and the reflectance follow from the mean electronic permittivity. The principal indices are listed lowest first, and the birefringence is their spread.", "Tensors have x along a and y in the plane of a and b, and a Born tensor is that of the atom at its site's listed position, with a row for each direction of the field.", "The structure's stability wasn't tested in HSE06.", "The remaining notes are on the crystal's structure and ground state.", "The gap in r²SCAN is typically 20 to 30% too narrow, by our tests."], "caution": "Some of these results are doubtful; see the notes after them.", "values": {"electronic_permittivity": 8.41, "refractive_index": 2.9, "principal_refractive_indices": [2.872, 2.872, 2.952], "birefringence": 0.08, "reflectance_below_the_gap": 0.237, "electronic_polarisability_Å3_per_formula_unit": 14.7, "electronic_permittivity_tensor": [[8.25, 0, 0], [0, 8.25, 0], [0, 0, 8.72]], "born_charges_e": [{"site": "Al", "mean": 2.2, "tensor": [[2.24, 0, 0], [0, 2.16, -0.09], [0, 0.05, 2.21]]}, {"site": "Si", "mean": -1.62, "tensor": [[-1.6, 0.03, 0], [-0.03, -1.6, 0], [0, 0, -1.65]]}, {"site": "S", "mean": -2.79, "tensor": [[-2.81, -0.15, 0], [0.15, -2.81, 0], [0, 0, -2.77]]}]}, "structure": {"cell": {"a": 5.545, "c": 11.265}, "sites": [["Al", "8d", 0.2469, 0.25, 0.125], ["Si", "4a", 0, 0, 0], ["S", "4b", 0, 0, 0.5]], "relaxed_in": "r²SCAN", "starting_structure": "a calculated one from the Alexandria database"}, "ground_state": {"method": "r²SCAN", "program": "dft", "energy_above_hull_meV_per_atom": 77, "magnetic_order": "none"}, "notes_on_the_results": {"notes": ["The field's first k-mesh was too coarse, so HSE06's response is from a finer one.", "Where the gap without exact exchange is narrow or closed, as it is here, HSE06's electronic permittivity can be far off."]}, "run_times": {"this_property": ["HSE06 single point (8 atoms, 32 k-points): 9 s on 16 vCPUs (AMD EPYC).", "HSE06 DFPT permittivity and Born charges with their ground state (8 atoms, 32 k-points): 5.0 min on 16 vCPUs (AMD EPYC).", "HSE06 DFPT permittivity and Born charges with their ground state (8 atoms, 5×5×5 k-mesh, 6×6×6 k-mesh for the field's response in a reduced basis, 800-point k-mesh for the sum of the electric susceptibility, 3×3×3 k-mesh for the exact exchange in that response): 9.4 min on 32 vCPUs (AMD EPYC).", "r²SCAN DFPT permittivity and Born charges with their ground state (8 atoms, 32 k-points): 38 s on 4 vCPUs (AMD EPYC).", "r²SCAN DFPT permittivity and Born charges with their ground state (8 atoms, 5×5×5 k-mesh, further k-points of its own for the field's response): 9 s on 16 vCPUs (AMD EPYC).", "Together these used 6.5 vCPU-hours."]}}